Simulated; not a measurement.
{"material": "amorphous Mg₄₀Al₃₉Si₂₁ oxide", "family": "silicate glasses and oxynitrides", "design": {"base": "Si", "second": "Al", "second_percent": 39, "third": "Mg", "third_percent": 40, "fourth": null, "fourth_percent": 0, "nitrogen": 0}, "nominal_atomic_percent": {"Al": 16.22, "Mg": 16.63, "O": 58.42, "Si": 8.73}, "method": "One cell of this glass, which learned potentials quenched from the melt and DFT then relaxed. One cell's values scatter about the glass's. Springs kept the hot anions from pairing. So fast a quench leaves more disorder than a real glass has, and the composition may really crystallise or unmix. VASP then calculated the cells in r²SCAN+rVV10 at one k-point, without spin. A cell counts as relaxed if no force is over 0.15 eV/Å. A learned potential proposes how the ions follow a strain or a field, and directions in which it slides are pinned. That can leave one cell's modulus a fifth too high. The moduli are Voigt's averages, an upper bound. Neighbours are counted within 1.32 times the cation's usual distance to its three nearest anions, and their means are over the cations. The mean bond length averages each kind of bond's median. The formation energy is from the elements' crystals and molecules, whose runs had their own cutoff and k-meshes, with no correction. The electrons' responses are plain r²SCAN's. The spectrum is of independent electrons on a finer mesh, with the empty bands raised by HSE06's shift. Tauc's line is fitted where α is 30,000 to 200,000 per cm, and no gap is given where it ends well below the cells' lowest transitions. The index is at 633 nm, from ε∞ in a finite field, with that spectrum's dispersion.", "check_against_measurements": {"summary": "Against measurements on dense films and bulk glasses of oxides and oxynitrides, this method's mean error, and its root-mean-square error in a change, were: density 1% low and 5% (45 cases); Young's modulus 18% low and 21% (29 cases); index 1% high and 3% (34 cases); dielectric constant κ 3% low and 37% (76 cases); Tauc gap 13% low and 23% (31 cases, and 1 with no value). Over amorphous materials of all sorts, they were 1% high and 2% for 50 bond lengths, and 1% high and 13% for 53 coordination numbers. No formation energy or thermal conductivity was compared.", "properties": {"density": {"bar": "met", "least_change_taken_as_resolved": "12%"}, "Young's modulus": {"bar": "missed, with an error in a change of 21% (23% among films), against a bar of 11% and 64% for predicting no change", "least_change_taken_as_resolved": "26%"}, "refractive index": {"bar": "missed, with an error in a change of 4.1% among films, against a bar of 3.5% and 19% for predicting no change", "least_change_taken_as_resolved": "7%"}, "dielectric constant κ": {"bar": "missed, with an error in a change of 37% (45% among films), against a bar of 15% and 90% for predicting no change", "least_change_taken_as_resolved": "57%"}, "Tauc gap": {"bar": "missed, with an error in a change of 23%, against a bar of 9% and 39% for predicting no change", "least_change_taken_as_resolved": "26%"}, "mean bond length": {"bar": "missed, with an error in a change of 2.7% among films, against a bar of 2% and 22% for predicting no change", "least_change_taken_as_resolved": "4%"}, "mean coordination number": {"bar": "missed, with an error in a change of 13% (15% among films), against a bar of 10% and 69% for predicting no change", "least_change_taken_as_resolved": "17%"}}}, "atoms_in_the_cell": {"Al": 16, "Mg": 16, "O": 58, "Si": 9}, "density_g_per_cm3": 2.92, "youngs_modulus_gpa": 124.208, "mean_coordination": 4.488, "mean_bond_length_angstrom": 1.864, "formation_energy_ev_per_atom": -3.05, "static_dielectric_constant": 7.39, "refractive_index": 1.633, "tauc_gap_ev": 5.237, "bulk_modulus_gpa": 99.527, "shear_modulus_gpa": 48.068, "electronic_dielectric_constant": 2.626, "hse06_gap_between_levels_at_gamma_ev": 5.166, "failures": [], "structure_from_the_learned_potential": {"cubic_cell_side_angstrom": 10.475, "positions_angstrom": {"Al": [[8.561, 5.947, 5.819], [6.497, 9.635, 9.171], [0.101, 3.957, 9.764], [7.53, 2.814, 2.356], [1.636, 6.62, 9.629], [1.984, 9.744, 2.459], [9.034, 0.962, 9.022], [2.949, 3.53, 9.069], [6.802, 7.82, 4.006], [9.454, 0.138, 3.002], [6.349, 2.158, 9.875], [3.257, 1.426, 0.412], [6.855, 10.463, 3.109], [5.571, 7.212, 6.484], [3.793, 1.371, 3.213], [8.334, 4.182, 8.64]], "Mg": [[3.736, 0.639, 8.437], [4.26, 7.014, 3.049], [2.613, 4.247, 1.373], [10.35, 8.051, 4.153], [7.75, 2.621, 6.621], [5.275, 4.324, 1.55], [2.724, 4.47, 4.247], [5.641, 0.097, 6.008], [1.324, 5.412, 6.921], [1.203, 9.809, 9.932], [9.121, 5.767, 2.772], [8.083, 9.058, 6.376], [2.611, 2.187, 6.181], [2.451, 9.908, 5.838], [9.133, 8.768, 0.673], [4.793, 5.87, 9.58]], "O": [[1.221, 3.785, 5.801], [10.467, 1.389, 2.272], [4.746, 9.434, 9.284], [9.495, 2.701, 9.133], [5.329, 7.128, 4.733], [9.05, 3.723, 2.117], [0.868, 3.58, 3.397], [7.332, 7.133, 6.51], [5.105, 5.842, 7.653], [8.943, 0.996, 7.19], [1.247, 8.421, 5.619], [6.334, 1.91, 5.478], [2.399, 9.55, 8.394], [7.98, 1.361, 3.149], [5.3, 0.658, 2.85], [8.42, 6.908, 1.363], [7.338, 0.699, 9.61], [3.356, 7.195, 9.406], [9.508, 10.211, 4.846], [9.728, 8.901, 7.359], [6.872, 3.193, 8.549], [3.315, 2.405, 1.858], [2.342, 1.927, 9.397], [0.423, 6.61, 2.852], [3.923, 4.27, 10.306], [8.164, 9.585, 2.264], [5.506, 4.344, 5.686], [7.101, 8.394, 10.287], [8.402, 7.088, 4.214], [6.066, 7.758, 2.35], [8.402, 4.493, 6.913], [4.737, 1.513, 9.91], [9.594, 2.303, 5.197], [1.541, 4.664, 8.879], [0.779, 7.947, 0.285], [6.635, 2.999, 0.886], [10.217, 6.515, 6.179], [0.286, 9.343, 2.668], [6.253, 3.603, 3.333], [2.698, 0.132, 3.809], [2.607, 8.017, 2.355], [0.838, 3.454, 0.804], [3.675, 3.492, 7.464], [6.636, 9.709, 7.442], [1.855, 5.907, 0.775], [3.909, 2.701, 4.49], [1.218, 7.118, 8.016], [4.22, 8.253, 6.991], [6.743, 9.497, 4.641], [3.844, 0.675, 6.516], [6.008, 5.967, 0.548], [1.101, 0.9, 6.239], [3.743, 5.137, 2.723], [9.849, 10.275, 9.984], [2.436, 10.435, 0.9], [3.11, 5.482, 5.912], [9.319, 4.77, 4.548], [9.388, 5.2, 9.569]], "Si": [[10.008, 0.854, 5.936], [6.9, 7.251, 0.99], [1.354, 7.17, 1.676], [4.333, 4.792, 6.697], [5.549, 3.072, 4.697], [0.017, 2.946, 2.096], [3.658, 8.523, 8.49], [0.351, 7.89, 6.875], [10.415, 3.641, 4.815]]}}, "structure_relaxed_by_dft": {"cubic_cell_side_angstrom": 10.441, "positions_angstrom": {"Al": [[8.554, 5.919, 5.731], [6.368, 9.481, 9.109], [0.166, 3.833, 9.668], [7.527, 2.772, 2.346], [1.547, 6.539, 9.614], [2.002, 9.718, 2.484], [8.963, 0.891, 8.918], [3.014, 3.566, 9.01], [6.804, 7.727, 4.179], [9.447, 0.106, 2.96], [6.319, 2.109, 9.793], [3.233, 1.46, 0.412], [6.866, 10.394, 3.094], [5.555, 7.545, 6.581], [3.797, 1.384, 3.233], [8.333, 4.178, 8.6]], "Mg": [[3.655, 0.622, 8.43], [4.265, 7.024, 3.108], [2.625, 4.25, 1.393], [10.323, 7.995, 4.146], [7.778, 2.644, 6.574], [5.267, 4.266, 1.542], [2.728, 4.501, 4.245], [5.608, 0.133, 5.922], [1.365, 5.426, 6.881], [1.131, 9.794, 10.004], [9.139, 5.735, 2.718], [8.071, 9.097, 6.309], [2.636, 2.217, 6.169], [2.488, 9.83, 5.888], [9.094, 8.692, 0.65], [4.775, 5.913, 9.589]], "O": [[1.247, 3.795, 5.77], [0.031, 1.349, 2.26], [4.629, 9.368, 9.255], [9.489, 2.62, 9.0], [5.191, 7.327, 4.826], [9.043, 3.679, 2.07], [0.887, 3.543, 3.37], [7.296, 7.137, 6.221], [5.136, 6.014, 7.641], [8.828, 0.868, 7.09], [1.18, 8.447, 5.639], [6.318, 1.955, 5.499], [2.262, 9.571, 8.455], [7.988, 1.336, 3.163], [5.299, 0.632, 2.927], [8.433, 6.86, 1.303], [7.216, 0.608, 9.344], [3.26, 7.148, 9.415], [9.521, 10.155, 4.802], [9.602, 8.808, 7.402], [6.886, 3.177, 8.519], [3.363, 2.423, 1.865], [2.347, 1.983, 9.341], [0.481, 6.553, 2.894], [3.943, 4.271, 10.29], [8.152, 9.567, 2.187], [5.538, 4.444, 5.632], [6.986, 8.326, 10.28], [8.448, 7.048, 4.103], [6.118, 7.667, 2.455], [8.387, 4.515, 6.882], [4.707, 1.484, 9.872], [9.575, 2.301, 5.22], [1.571, 4.651, 8.83], [0.743, 7.909, 0.308], [6.634, 2.886, 0.87], [10.196, 6.486, 6.128], [0.311, 9.273, 2.652], [6.264, 3.594, 3.312], [2.694, 0.155, 3.834], [2.632, 8.004, 2.338], [0.88, 3.383, 0.77], [3.756, 3.613, 7.422], [6.378, 9.241, 7.328], [1.815, 5.863, 0.794], [3.92, 2.73, 4.493], [1.178, 7.094, 8.008], [3.921, 8.271, 6.958], [6.817, 9.494, 4.654], [3.851, 0.703, 6.524], [5.997, 5.91, 0.597], [1.109, 0.907, 6.264], [3.761, 5.142, 2.733], [9.743, 10.237, 9.975], [2.416, 0.004, 0.929], [3.117, 5.547, 5.873], [9.281, 4.721, 4.495], [9.444, 5.116, 9.538]], "Si": [[9.996, 0.831, 5.895], [6.884, 7.195, 1.051], [1.362, 7.148, 1.694], [4.391, 4.95, 6.658], [5.552, 3.126, 4.7], [0.044, 2.907, 2.064], [3.474, 8.488, 8.495], [0.303, 7.861, 6.877], [10.403, 3.627, 4.788]]}}, "run_times": ["melt and quench on the learned potential PET-MAD-S 1.6 (with VASP's single points, to correct its pressure), 6 runs (96 to 101 atoms): 4,959 to 6,623 s each on 4 vCPUs (AMD EPYC).", "r²SCAN+rVV10 relaxation in VASP, 6 runs (96 to 101 atoms): 188 to 387 s each on 16 vCPUs (AMD EPYC, Intel Xeon).", "r²SCAN response to a field in VASP, 4 runs (98 to 101 atoms): 632 to 1,093 s each on 16 vCPUs (AMD EPYC).", "r²SCAN+rVV10 force constants in VASP, 4 runs (98 to 101 atoms): 436 to 719 s each on 16 vCPUs (AMD EPYC).", "r²SCAN+rVV10 elastic constants in VASP, 6 runs (96 to 101 atoms): 551 to 1,120 s each on 16 vCPUs (AMD EPYC, Intel Xeon).", "HSE06 levels in VASP, 4 runs (98 to 101 atoms): 81 to 141 s each on 16 vCPUs (AMD EPYC).", "r²SCAN optical spectrum in VASP, 4 runs (98 to 101 atoms): 276 to 647 s each on 16 vCPUs (AMD EPYC, Intel Xeon)."]}